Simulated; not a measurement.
{"formula": "La2PdAu", "space_group": "Amm2", "property": "relaxed structure and formation energy", "method": {"name": "r²SCAN", "program": "our DFT code", "known_error": "On alloys and other crystals with few anions or none in our tests, it missed measured formation enthalpies by 0.05 eV per atom and volumes by 1.5% on average. Its competing phases and elements may have used any of our builds. Put on one zero, their energies agreed within 0.13 meV per atom in nine of ten, but about one magnetic run in fifty ended in another state."}, "notes": ["A learned potential took the relaxation's first steps, and DFT finished it. No distortion of lower symmetry was looked for, except any that an order of spins or orbitals brings, so the crystal may be unstable against one.", "The values with spin–orbit coupling rest on a further run, with no atom moved. All the others leave it out. In our tests on six compounds, our DFT code and VASP differed by 0.01 eV per atom on average in the coupling's effect on the formation energy.", "The hull is built from a list of measured and predicted phases of these elements, in the same method. Most of those were relaxed by a learned potential and then loosely by DFT, which in a few left the potential's cell as it was.", "In our tests the cohesive energies of 22 transition metals missed by 0.4 eV per atom on average, and a compound carries its elements' errors in proportion.", "The states at the Fermi level are averaged over about 0.1 eV.", "A label such as La1 counts that element's sites, in the structure's order.", "The formation energy is relative to double hcp La, fcc Pd (ferromagnetic in r²SCAN, unlike the real metal; the moments lower that metal by about 10 meV per Pd atom) and fcc Au."], "structure": {"cell": {"a": 4.72, "b": 4.003, "c": 11.325}, "sites": [["La", "2a", 0, 0, 0], ["La", "2b", 0.5, 0, 0.2698], ["Pd", "2a", 0, 0, 0.7226], ["Au", "2b", 0.5, 0, 0.5493]], "relaxed_in": "r²SCAN", "before_relaxation": {"source": "a calculated one from the Open Quantum Materials Database", "space_group": "Amm2", "cell": {"a": 4.761, "b": 4.003, "c": 11.319}, "sites": [["La", "2a", 0, 0, 0], ["La", "2b", 0.5, 0, 0.2718], ["Pd", "2a", 0, 0, 0.7246], ["Au", "2b", 0.5, 0, 0.5504]]}}, "values": {"formation_energy_eV_per_atom": -0.864, "energy_above_hull_meV_per_atom": 8, "cohesive_energy_eV_per_atom": 4.71, "band_gap_eV": 0.0, "states_at_fermi_level_per_eV_per_atom": 0.93, "unenhanced_sommerfeld_coefficient_mJ_per_K2_per_mol_of_atoms": 2.19, "density_g_per_cm3": 9.02, "volume_Å3_per_atom": 26.75, "magnetic_order": "none", "formation_energy_with_spin_orbit_eV_per_atom": -0.88, "band_gap_with_spin_orbit_eV": 0.0, "states_at_fermi_level_with_spin_orbit_per_eV_per_atom": 0.89, "dimensions_of_bonding": 3, "is_polar": true, "nearest_neighbours_Å": {"Pd–Au": 3.07, "La–Pd": 3.14}, "neighbours": {"La1": "3 Pd (1 at 3.14 and 2 at 3.22 Å), 4 Au at 3.14 Å and 8 La (2 at 3.86, 2 at 4.00 and 4 at 4.05 Å)", "La2": "4 Pd at 3.14 Å, 3 Au (1 at 3.17 and 2 at 3.20 Å) and 8 La (2 at 3.86, 2 at 4.00 and 4 at 4.05 Å)", "Pd": "2 Au at 3.07 Å and 7 La (5 at 3.14 and 2 at 3.22 Å)", "Au": "2 Pd at 3.07 Å and 7 La (4 at 3.14, 1 at 3.17 and 2 at 3.20 Å)"}, "lowest_mixture_of_other_formulas": [{"formula": "LaAu", "space_group": "Cmcm", "share_of_atoms": 0.5, "formation_energy_eV_per_atom": -0.9, "structure_is_from": "the Materials Project"}, {"formula": "LaPd", "space_group": "Cmcm", "share_of_atoms": 0.5, "formation_energy_eV_per_atom": -0.844, "structure_is_from": "the Materials Project"}], "energy_above_that_mixture_meV_per_atom": 8}, "notes_on_the_results": {"notes": ["Learned potentials relaxed some other structures of this formula and put them higher, and DFT didn't calculate them. The nearest is in space group Fm-3m, and is estimated to lie about 75 meV per atom higher.", "The relaxed crystal is itself among the listed phases, one from OQMD.", "No lower state came from starting with parallel or opposed spins."]}, "run_times": {"relaxation_and_ground_state": ["The learned potential PET-MAD, first guess at the structure, which DFT may not use (4 atoms): 12 s on 4 vCPUs (AMD EPYC).", "Our DFT code, r²SCAN single point, 14 runs: from 10 s (4 atoms, 320 k-points, light settings) to 45 s (8 atoms, 160 k-points, spin-polarised, light settings) on 4 vCPUs (AMD EPYC), summing to 5.0 min.", "Our DFT code, r²SCAN single point, 2 runs (8 atoms, 192 k-points, spin-polarised, light settings): 12 to 18 s each on 16 vCPUs (AMD EPYC).", "Our DFT code, r²SCAN relaxation (4 atoms, 420 k-points, 8 steps): 32 s on 4 vCPUs (AMD EPYC).", "Our DFT code, r²SCAN relaxation (4 atoms, 1,920 k-points, 7 steps): 31 s on 16 vCPUs (AMD EPYC).", "Our DFT code, r²SCAN single point with band energies (4 atoms, 420 k-points, bands at 318 k-points): 26 s on 4 vCPUs (AMD EPYC).", "Our DFT code, r²SCAN single point with density of states (4 atoms, 1,296 k-points): 27 s on 4 vCPUs (AMD EPYC).", "Our DFT code, r²SCAN+SOC single point with density of states (4 atoms, 1,296 k-points): 35 s on 16 vCPUs (AMD EPYC).", "Together these used 52 vCPU-minutes."]}}